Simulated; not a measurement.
{"material": "amorphous Ga₀.₉Si₀.₁O₁.₅₅ on 4H-SiC", "family": "amorphous insulators on GaN and silicon carbide", "design": {"channel": "4H-SiC", "host": "Ga", "guest": "Si", "share": 0.1, "nitrogen": 0}, "what": "one periodic stack of amorphous Ga₀.₉Si₀.₁O₁.₅₅ and 4H-SiC(0001), with two interfaces", "formula": "Ga40C120H24O80Si124", "method": "Quenched from the melt with the learned potential PET-MAD, and partly relaxed in r²SCAN with the channel's inner planes held. The barriers use this stack's line-up, HSE06 edges for the channel, and dielectric-dependent PBE0 edges for the vibrating glass. The channel is two mirrored halves, whose backs are capped with hydrogen and face each other across a gap.", "check_against_measurements": {"summary": "Barriers for holes were compared with 18 photoemission values from three groups, mostly of simple oxides on GaN. A change of insulator within one group's values was 0.63 eV off, against 1.03 eV for predicting no change, but among the metal oxides alone it was hardly better than predicting no change. Barriers for electrons failed the same check (1.6 eV off, no better than no change), and oxynitrides, the interface's own dipole and the other properties are unchecked.", "properties": {"barrier for holes": {"bar": "missed, with an error in a change of 0.63 eV, where 0.5 was allowed and predicting no change gives 1.03", "least_change_taken_as_resolved": "0.65 eV"}}, "failed": {"barrier for electrons": "an error in a change of 1.63 eV, against a bar of 0.50 and 1.60 for predicting no change"}}, "known_limit": "Against 12 measured cases on GaN and SiC, ten of this method's conduction edges were within about 0.8 eV, as often high as low. MgO's was about 3 eV too low, and that of an oxide of Al and Ti 1.5 eV too high. So a change in the barrier for electrons between insulators was no better than predicting none.", "caveats": ["By our own rule, a cell is partly crystallised if its cations' strongest Bragg peak is over half a perfect crystal's. Glassy ones have 0.15 to 0.4 of it, and some lie between.", "The hybrid's gaps of these glasses can miss those of real films by about 2 eV either way. Silica's is 9.9 eV against a measured 8.9 (Afanas'ev and Stesmans, 2000), and MgO's barriers on GaN are 2.3 eV for holes and 0.1 for electrons, against a measured 1.2 and 2.8 (Supardan and colleagues, 2019)."], "quench_ps": 13.8, "partly_crystallised": false, "strongest_bragg_peak_of_the_cations": 0.298, "barriers_ev": {"electrons": -1.237, "holes": 3.264}, "r2scan_gap_at_one_k_point_ev": 0.896, "largest_force_left_ev_angstrom": 0.068, "structure_from_learned_potential": {"lattice_angstrom": [[9.228, 5.328, 0.0], [-9.228, 5.328, 0.0], [0.0, 0.0, 44.855]], "sites_fractional": [["Si", 0.9972, 0.4998, 0.6109], ["Si", 0.161, 0.8313, 0.611], ["Si", 0.9985, 0.9991, 0.6105], ["Si", 0.1656, 0.332, 0.6116], ["Si", 0.3278, 0.6667, 0.6115], ["Si", 0.3299, 0.1657, 0.6107], ["Si", 0.4967, 0.5026, 0.6114], ["Si", 0.6637, 0.8373, 0.6117], ["Si", 0.499, 0.0015, 0.6089], ["Si", 0.6609, 0.3372, 0.612], ["Si", 0.8285, 0.6665, 0.6101], ["Si", 0.8324, 0.1698, 0.6104], ["C", 0.1642, 0.6674, 0.5969], ["C", 0.3298, 0.9991, 0.5969], ["C", 0.1644, 0.1661, 0.5969], ["C", 0.3299, 0.5011, 0.5977], ["C", 0.4955, 0.8323, 0.5968], ["C", 0.495, 0.3348, 0.597], ["C", 0.6624, 0.6686, 0.5971], ["C", 0.8328, 0.0019, 0.5973], ["C", 0.6655, 0.1706, 0.5971], ["C", 0.8299, 0.4995, 0.597], ["C", 0.9973, 0.8334, 0.5964], ["C", 0.0001, 0.334, 0.597], ["Si", 0.1664, 0.6669, 0.5549], ["Si", 0.3324, 0.9997, 0.5548], ["Si", 0.1663, 0.1667, 0.5549], ["Si", 0.3326, 0.5002, 0.5553], ["Si", 0.499, 0.8326, 0.5549], ["Si", 0.4992, 0.3338, 0.5551], ["Si", 0.6657, 0.6669, 0.5551], ["Si", 0.8333, 0.0002, 0.555], ["Si", 0.6668, 0.168, 0.5549], ["Si", 0.8325, 0.4995, 0.5551], ["Si", 0.9996, 0.8333, 0.5547], ["Si", 0.0002, 0.3334, 0.555], ["C", 0.1667, 0.5, 0.5409], ["C", 0.3333, 0.8333, 0.5409], ["C", 0.1667, 1.0, 0.5409], ["C", 0.3333, 0.3333, 0.5409], ["C", 0.5, 0.6667, 0.5409], ["C", 0.5, 0.1667, 0.5409], ["C", 0.6667, 0.5, 0.5409], ["C", 0.8333, 0.8333, 0.5409], ["C", 0.6667, 1.0, 0.5409], ["C", 0.8333, 0.3333, 0.5409], ["C", 0.0, 0.6667, 0.5409], ["C", 0.0, 0.1667, 0.5409], ["Si", 0.1667, 0.5, 0.4987], ["Si", 0.3333, 0.8333, 0.4987], ["Si", 0.1667, 1.0, 0.4987], ["Si", 0.3333, 0.3333, 0.4987], ["Si", 0.5, 0.6667, 0.4987], ["Si", 0.5, 0.1667, 0.4987], ["Si", 0.6667, 0.5, 0.4987], ["Si", 0.8333, 0.8333, 0.4987], ["Si", 0.6667, 1.0, 0.4987], ["Si", 0.8333, 0.3333, 0.4987], ["Si", 0.0, 0.6667, 0.4987], ["Si", 0.0, 0.1667, 0.4987], ["C", 0.1667, 0.6667, 0.4846], ["C", 0.3333, 0.0, 0.4846], ["C", 0.1667, 0.1667, 0.4846], ["C", 0.3333, 0.5, 0.4846], ["C", 0.5, 0.8333, 0.4846], ["C", 0.5, 0.3333, 0.4846], ["C", 0.6667, 0.6667, 0.4846], ["C", 0.8333, 0.0, 0.4846], ["C", 0.6667, 0.1667, 0.4846], ["C", 0.8333, 0.5, 0.4846], ["C", 0.0, 0.8333, 0.4846], ["C", 0.0, 0.3333, 0.4846], ["Si", 0.1667, 0.6667, 0.4425], ["Si", 0.3333, 0.0, 0.4425], ["Si", 0.1667, 0.1667, 0.4425], ["Si", 0.3333, 0.5, 0.4425], ["Si", 0.5, 0.8333, 0.4425], ["Si", 0.5, 0.3333, 0.4425], ["Si", 0.6667, 0.6667, 0.4425], ["Si", 0.8333, 0.0, 0.4425], ["Si", 0.6667, 0.1667, 0.4425], ["Si", 0.8333, 0.5, 0.4425], ["Si", 0.0, 0.8333, 0.4425], ["Si", 0.0, 0.3333, 0.4425], ["C", 1.0, 0.5, 0.4286], ["C", 0.1667, 0.8333, 0.4286], ["C", 0.0, 0.0, 0.4286], ["C", 0.1667, 0.3333, 0.4286], ["C", 0.3333, 0.6667, 0.4286], ["C", 0.3333, 0.1667, 0.4286], ["C", 0.5, 0.5, 0.4286], ["C", 0.6667, 0.8333, 0.4286], ["C", 0.5, 1.0, 0.4286], ["C", 0.6667, 0.3333, 0.4286], ["C", 0.8333, 0.6667, 0.4286], ["C", 0.8333, 0.1667, 0.4286], ["Si", 1.0, 0.5, 0.3864], ["Si", 0.1667, 0.8333, 0.3864], ["Si", 0.0, 0.0, 0.3864], ["Si", 0.1667, 0.3333, 0.3864], ["Si", 0.3333, 0.6667, 0.3864], ["Si", 0.3333, 0.1667, 0.3864], ["Si", 0.5, 0.5, 0.3864], ["Si", 0.6667, 0.8333, 0.3864], ["Si", 0.5, 1.0, 0.3864], ["Si", 0.6667, 0.3333, 0.3864], ["Si", 0.8333, 0.6667, 0.3864], ["Si", 0.8333, 0.1667, 0.3864], ["C", 0.1667, 0.6667, 0.3724], ["C", 0.3333, 0.0, 0.3724], ["C", 0.1667, 0.1667, 0.3724], ["C", 0.3333, 0.5, 0.3724], ["C", 0.5, 0.8333, 0.3724], ["C", 0.5, 0.3333, 0.3724], ["C", 0.6667, 0.6667, 0.3724], ["C", 0.8333, 0.0, 0.3724], ["C", 0.6667, 0.1667, 0.3724], ["C", 0.8333, 0.5, 0.3724], ["C", 0.0, 0.8333, 0.3724], ["C", 0.0, 0.3333, 0.3724], ["H", 0.1667, 0.6667, 0.3485], ["H", 0.3333, 0.0, 0.3485], ["H", 0.1667, 0.1667, 0.3485], ["H", 0.3333, 0.5, 0.3485], ["H", 0.5, 0.8333, 0.3485], ["H", 0.5, 0.3333, 0.3485], ["H", 0.6667, 0.6667, 0.3485], ["H", 0.8333, 0.0, 0.3485], ["H", 0.6667, 0.1667, 0.3485], ["H", 0.8333, 0.5, 0.3485], ["H", 0.0, 0.8333, 0.3485], ["H", 0.0, 0.3333, 0.3485], ["Si", 0.002, 0.5028, 0.999], ["Si", 0.1689, 0.8338, 0.9993], ["Si", 0.0005, 0.9976, 0.9996], ["Si", 0.1681, 0.3337, 0.999], ["Si", 0.3358, 0.6649, 0.0002], ["Si", 0.3275, 0.1641, 0.9983], ["Si", 0.5029, 0.5018, 0.999], ["Si", 0.6709, 0.831, 0.9991], ["Si", 0.4993, 0.0019, 0.999], ["Si", 0.6639, 0.332, 0.9992], ["Si", 0.8344, 0.6646, 0.0004], ["Si", 0.8343, 0.1682, 0.9991], ["C", 0.1701, 0.668, 0.0136], ["C", 0.3339, 0.0004, 0.0137], ["C", 0.1639, 0.1654, 0.0139], ["C", 0.3353, 0.4997, 0.014], ["C", 0.5032, 0.8346, 0.0124], ["C", 0.4976, 0.332, 0.0127], ["C", 0.6682, 0.6665, 0.0146], ["C", 0.8342, 0.9996, 0.0129], ["C", 0.666, 0.1666, 0.0134], ["C", 0.8322, 0.4969, 0.0135], ["C", 0.002, 0.8326, 0.0142], ["C", 0.001, 0.3347, 0.0133], ["Si", 0.1673, 0.6669, 0.0558], ["Si", 0.3335, 0.0003, 0.0557], ["Si", 0.166, 0.1664, 0.0557], ["Si", 0.3336, 0.4998, 0.0559], ["Si", 0.5007, 0.8336, 0.0555], ["Si", 0.4994, 0.333, 0.0553], ["Si", 0.6668, 0.6667, 0.0561], ["Si", 0.8336, 0.9998, 0.0556], ["Si", 0.6664, 0.1668, 0.0557], ["Si", 0.8329, 0.4991, 0.0557], ["Si", 0.0006, 0.8334, 0.056], ["Si", 0.0002, 0.3336, 0.0555], ["C", 0.1667, 0.5, 0.07], ["C", 0.3333, 0.8333, 0.07], ["C", 0.1667, 1.0, 0.07], ["C", 0.3333, 0.3333, 0.07], ["C", 0.5, 0.6667, 0.07], ["C", 0.5, 0.1667, 0.07], ["C", 0.6667, 0.5, 0.07], ["C", 0.8333, 0.8333, 0.07], ["C", 0.6667, 1.0, 0.07], ["C", 0.8333, 0.3333, 0.07], ["C", 0.0, 0.6667, 0.07], ["C", 0.0, 0.1667, 0.07], ["Si", 0.1667, 0.5, 0.1123], ["Si", 0.3333, 0.8333, 0.1123], ["Si", 0.1667, 1.0, 0.1123], ["Si", 0.3333, 0.3333, 0.1123], ["Si", 0.5, 0.6667, 0.1123], ["Si", 0.5, 0.1667, 0.1123], ["Si", 0.6667, 0.5, 0.1123], ["Si", 0.8333, 0.8333, 0.1123], ["Si", 0.6667, 1.0, 0.1123], ["Si", 0.8333, 0.3333, 0.1123], ["Si", 0.0, 0.6667, 0.1123], ["Si", 0.0, 0.1667, 0.1123], ["C", 0.1667, 0.6667, 0.1263], ["C", 0.3333, 0.0, 0.1263], ["C", 0.1667, 0.1667, 0.1263], ["C", 0.3333, 0.5, 0.1263], ["C", 0.5, 0.8333, 0.1263], ["C", 0.5, 0.3333, 0.1263], ["C", 0.6667, 0.6667, 0.1263], ["C", 0.8333, 0.0, 0.1263], ["C", 0.6667, 0.1667, 0.1263], ["C", 0.8333, 0.5, 0.1263], ["C", 0.0, 0.8333, 0.1263], ["C", 0.0, 0.3333, 0.1263], ["Si", 0.1667, 0.6667, 0.1684], ["Si", 0.3333, 0.0, 0.1684], ["Si", 0.1667, 0.1667, 0.1684], ["Si", 0.3333, 0.5, 0.1684], ["Si", 0.5, 0.8333, 0.1684], ["Si", 0.5, 0.3333, 0.1684], ["Si", 0.6667, 0.6667, 0.1684], ["Si", 0.8333, 0.0, 0.1684], ["Si", 0.6667, 0.1667, 0.1684], ["Si", 0.8333, 0.5, 0.1684], ["Si", 0.0, 0.8333, 0.1684], ["Si", 0.0, 0.3333, 0.1684], ["C", 1.0, 0.5, 0.1823], ["C", 0.1667, 0.8333, 0.1823], ["C", 0.0, 0.0, 0.1823], ["C", 0.1667, 0.3333, 0.1823], ["C", 0.3333, 0.6667, 0.1823], ["C", 0.3333, 0.1667, 0.1823], ["C", 0.5, 0.5, 0.1823], ["C", 0.6667, 0.8333, 0.1823], ["C", 0.5, 1.0, 0.1823], ["C", 0.6667, 0.3333, 0.1823], ["C", 0.8333, 0.6667, 0.1823], ["C", 0.8333, 0.1667, 0.1823], ["Si", 1.0, 0.5, 0.2245], ["Si", 0.1667, 0.8333, 0.2245], ["Si", 0.0, 0.0, 0.2245], ["Si", 0.1667, 0.3333, 0.2245], ["Si", 0.3333, 0.6667, 0.2245], ["Si", 0.3333, 0.1667, 0.2245], ["Si", 0.5, 0.5, 0.2245], ["Si", 0.6667, 0.8333, 0.2245], ["Si", 0.5, 1.0, 0.2245], ["Si", 0.6667, 0.3333, 0.2245], ["Si", 0.8333, 0.6667, 0.2245], ["Si", 0.8333, 0.1667, 0.2245], ["C", 0.1667, 0.6667, 0.2386], ["C", 0.3333, 0.0, 0.2386], ["C", 0.1667, 0.1667, 0.2386], ["C", 0.3333, 0.5, 0.2386], ["C", 0.5, 0.8333, 0.2386], ["C", 0.5, 0.3333, 0.2386], ["C", 0.6667, 0.6667, 0.2386], ["C", 0.8333, 0.0, 0.2386], ["C", 0.6667, 0.1667, 0.2386], ["C", 0.8333, 0.5, 0.2386], ["C", 0.0, 0.8333, 0.2386], ["C", 0.0, 0.3333, 0.2386], ["H", 0.1667, 0.6667, 0.2625], ["H", 0.3333, 0.0, 0.2625], ["H", 0.1667, 0.1667, 0.2625], ["H", 0.3333, 0.5, 0.2625], ["H", 0.5, 0.8333, 0.2625], ["H", 0.5, 0.3333, 0.2625], ["H", 0.6667, 0.6667, 0.2625], ["H", 0.8333, 0.0, 0.2625], ["H", 0.6667, 0.1667, 0.2625], ["H", 0.8333, 0.5, 0.2625], ["H", 0.0, 0.8333, 0.2625], ["H", 0.0, 0.3333, 0.2625], ["O", 0.1467, 0.8197, 0.648], ["Ga", 0.5603, 0.41, 0.6757], ["O", 0.8312, 0.0278, 0.9096], ["O", 0.4777, 0.5172, 0.8453], ["O", 0.8283, 0.1673, 0.9631], ["Si", 0.6338, 0.6464, 0.8266], ["Ga", 0.655, 0.2291, 0.7192], ["O", 0.675, 0.8156, 0.9616], ["O", 0.9788, 0.8538, 0.9115], ["O", 0.9935, 0.9771, 0.9624], ["Ga", 0.3459, 0.1921, 0.891], ["Ga", 0.9008, 0.7082, 0.8811], ["Si", 0.67, 0.9351, 0.8951], ["O", 0.5175, 0.356, 0.899], ["O", 0.3103, 0.1389, 0.8526], ["Ga", 0.3517, 0.9239, 0.7312], ["Ga", 0.9741, 0.8002, 0.6684], ["O", 0.5005, 0.0041, 0.6456], ["Ga", 0.1557, 0.9852, 0.9416], ["O", 0.5153, 0.7186, 0.6945], ["Ga", 0.6896, 0.1653, 0.9402], ["O", 0.9091, 0.9634, 0.7578], ["O", 0.9538, 0.441, 0.8093], ["O", 0.3172, 0.6612, 0.6493], ["O", 0.3063, 0.5634, 0.7813], ["O", 0.0026, 0.4975, 0.6466], ["O", 0.1773, 0.3244, 0.6483], ["O", 0.1435, 0.0397, 0.8007], ["O", 0.8651, 0.2324, 0.7499], ["O", 0.5006, 0.227, 0.6982], ["Ga", 0.0681, 0.6362, 0.8372], ["O", 0.0109, 0.5239, 0.9633], ["O", 0.3217, 0.1539, 0.6475], ["O", 0.1801, 0.5466, 0.8417], ["O", 0.1723, 0.3366, 0.9635], ["O", 0.5828, 0.014, 0.9096], ["O", 0.1762, 0.2096, 0.904], ["Ga", 0.6718, 0.4247, 0.9276], ["O", 0.6512, 0.245, 0.7924], ["Ga", 0.4987, 0.6599, 0.941], ["Ga", 0.8601, 0.3736, 0.7743], ["O", 0.1965, 0.3322, 0.8178], ["O", 0.1301, 0.728, 0.7976], ["O", 0.1886, 0.5143, 0.6986], ["Ga", 0.3908, 0.9298, 0.9267], ["O", 0.5066, 0.0146, 0.9618], ["Ga", 0.3583, 0.538, 0.6775], ["O", 0.9124, 0.7242, 0.75], ["O", 0.3526, 0.7785, 0.7519], ["O", 0.8832, 0.852, 0.6994], ["Ga", 0.0231, 0.9276, 0.7306], ["Ga", 0.3331, 0.5393, 0.8239], ["O", 0.4013, 0.9935, 0.7983], ["Ga", 0.0593, 0.3616, 0.7268], ["Ga", 0.8365, 0.0747, 0.7711], ["Ga", 0.7934, 0.7624, 0.773], ["O", 0.6539, 0.318, 0.9619], ["O", 0.3949, 0.5209, 0.9109], ["Ga", 0.6804, 0.7202, 0.7084], ["O", 0.9814, 0.0212, 0.8559], ["Ga", 0.4895, 0.7407, 0.7724], ["O", 0.3032, 0.1486, 0.9628], ["O", 0.4903, 0.5047, 0.6484], ["Ga", 0.0267, 0.3345, 0.8294], ["Ga", 0.8656, 0.5746, 0.7223], ["O", 0.7261, 0.6653, 0.858], ["Ga", 0.1335, 0.9984, 0.8437], ["Ga", 0.5874, 0.3777, 0.7788], ["Ga", 0.3051, 0.265, 0.7268], ["Ga", 0.1313, 0.6232, 0.6733], ["Ga", 0.2139, 0.2326, 0.7872], ["O", 0.0255, 0.506, 0.7474], ["O", 0.9571, 0.2692, 0.8676], ["O", 0.3416, 0.6627, 0.9628], ["Si", 0.5524, 0.0737, 0.7819], ["O", 0.2759, 0.754, 0.912], ["O", 0.1776, 0.8395, 0.9625], ["O", 0.6961, 0.5543, 0.702], ["O", 0.6792, 0.0618, 0.6955], ["Si", 0.831, 0.1966, 0.682], ["O", 0.5217, 0.0905, 0.7459], ["Ga", 0.5549, 0.5491, 0.8864], ["O", 0.0506, 0.8003, 0.8491], ["O", 0.0201, 0.6834, 0.6961], ["O", 0.1687, 0.0958, 0.7049], ["O", 0.1998, 0.9414, 0.7465], ["O", 0.8368, 0.178, 0.6467], ["O", 0.9809, 0.2089, 0.6956], ["O", 0.3928, 0.4034, 0.6985], ["O", 0.6315, 0.7256, 0.7497], ["O", 0.7318, 0.4071, 0.7475], ["O", 0.825, 0.673, 0.6459], ["O", 0.3953, 0.2848, 0.7656], ["Ga", 0.9395, 0.4027, 0.8926], ["O", 0.1583, 0.2778, 0.7489], ["Ga", 0.1826, 0.6289, 0.7711], ["O", 0.2989, 0.0274, 0.9125], ["Ga", 0.835, 0.802, 0.9407], ["O", 0.5117, 0.5145, 0.9629], ["O", 0.6593, 0.8567, 0.647], ["O", 0.6003, 0.7668, 0.9055], ["O", 0.8984, 0.1413, 0.8093], ["O", 0.8333, 0.6612, 0.9646], ["Ga", 0.8183, 0.9781, 0.834], ["Ga", 0.2127, 0.9217, 0.7879], ["Ga", 0.2216, 0.3774, 0.9253], ["O", 0.5233, 0.7066, 0.8122], ["O", 0.8241, 0.3336, 0.697], ["O", 0.1031, 0.4535, 0.9143], ["O", 0.7319, 0.6057, 0.9115], ["O", 0.6422, 0.3401, 0.6478], ["O", 0.3708, 0.9084, 0.692], ["Ga", 0.1043, 0.1597, 0.6721], ["O", 0.6335, 0.976, 0.78], ["O", 0.7845, 0.8127, 0.8118], ["Ga", 0.4057, 0.0741, 0.6704], ["O", 0.6595, 0.5542, 0.7975], ["Ga", 0.166, 0.6214, 0.939], ["Ga", 0.9934, 0.1327, 0.8882], ["Ga", 0.5448, 0.8885, 0.6739], ["O", 0.9413, 0.5536, 0.8712], ["O", 0.6738, 0.9453, 0.8589], ["O", 0.7652, 0.3222, 0.9125], ["O", 0.0095, 0.995, 0.6477]]}, "structure_after_r2scan": {"lattice_angstrom": [[9.228, 5.328, 0.0], [-9.228, 5.328, 0.0], [0.0, 0.0, 44.855]], "sites_fractional": [["Si", 0.9981, 0.4989, 0.6113], ["Si", 0.1627, 0.8316, 0.6111], ["Si", 0.9986, 0.9979, 0.6106], ["Si", 0.167, 0.3315, 0.6117], ["Si", 0.329, 0.666, 0.6115], ["Si", 0.3302, 0.1648, 0.611], ["Si", 0.498, 0.5019, 0.6114], ["Si", 0.6646, 0.8362, 0.6117], ["Si", 0.4997, 0.0003, 0.6094], ["Si", 0.662, 0.3357, 0.6122], ["Si", 0.8294, 0.6653, 0.6104], ["Si", 0.8334, 0.1688, 0.6104], ["C", 0.1649, 0.667, 0.5973], ["C", 0.3312, 0.9991, 0.5973], ["C", 0.1648, 0.1652, 0.5972], ["C", 0.3311, 0.5008, 0.5979], ["C", 0.4965, 0.8318, 0.5971], ["C", 0.4957, 0.3337, 0.5974], ["C", 0.6637, 0.6679, 0.5974], ["C", 0.8331, 0.001, 0.5975], ["C", 0.6662, 0.1692, 0.5975], ["C", 0.8308, 0.4985, 0.5974], ["C", 0.998, 0.8325, 0.5967], ["C", 0.001, 0.3334, 0.5973], ["Si", 0.1665, 0.6669, 0.555], ["Si", 0.3326, 0.9996, 0.5548], ["Si", 0.1663, 0.1664, 0.5549], ["Si", 0.3329, 0.5002, 0.5552], ["Si", 0.4991, 0.8324, 0.5549], ["Si", 0.4992, 0.3335, 0.5551], ["Si", 0.6659, 0.6668, 0.5551], ["Si", 0.8335, 1.0, 0.555], ["Si", 0.6669, 0.1677, 0.555], ["Si", 0.8326, 0.4992, 0.5552], ["Si", 0.9997, 0.8331, 0.5547], ["Si", 0.0004, 0.3333, 0.555], ["C", 0.1667, 0.5, 0.5409], ["C", 0.3333, 0.8333, 0.5409], ["C", 0.1667, 1.0, 0.5409], ["C", 0.3333, 0.3333, 0.5409], ["C", 0.5, 0.6667, 0.5409], ["C", 0.5, 0.1667, 0.5409], ["C", 0.6667, 0.5, 0.5409], ["C", 0.8333, 0.8333, 0.5409], ["C", 0.6667, 1.0, 0.5409], ["C", 0.8333, 0.3333, 0.5409], ["C", 0.0, 0.6667, 0.5409], ["C", 0.0, 0.1667, 0.5409], ["Si", 0.1667, 0.5, 0.4987], ["Si", 0.3333, 0.8333, 0.4987], ["Si", 0.1667, 1.0, 0.4987], ["Si", 0.3333, 0.3333, 0.4987], ["Si", 0.5, 0.6667, 0.4987], ["Si", 0.5, 0.1667, 0.4987], ["Si", 0.6667, 0.5, 0.4987], ["Si", 0.8333, 0.8333, 0.4987], ["Si", 0.6667, 1.0, 0.4987], ["Si", 0.8333, 0.3333, 0.4987], ["Si", 0.0, 0.6667, 0.4987], ["Si", 0.0, 0.1667, 0.4987], ["C", 0.1667, 0.6667, 0.4846], ["C", 0.3333, 0.0, 0.4846], ["C", 0.1667, 0.1667, 0.4846], ["C", 0.3333, 0.5, 0.4846], ["C", 0.5, 0.8333, 0.4846], ["C", 0.5, 0.3333, 0.4846], ["C", 0.6667, 0.6667, 0.4846], ["C", 0.8333, 0.0, 0.4846], ["C", 0.6667, 0.1667, 0.4846], ["C", 0.8333, 0.5, 0.4846], ["C", 0.0, 0.8333, 0.4846], ["C", 0.0, 0.3333, 0.4846], ["Si", 0.1667, 0.6667, 0.4425], ["Si", 0.3333, 0.0, 0.4425], ["Si", 0.1667, 0.1667, 0.4425], ["Si", 0.3333, 0.5, 0.4425], ["Si", 0.5, 0.8333, 0.4425], ["Si", 0.5, 0.3333, 0.4425], ["Si", 0.6667, 0.6667, 0.4425], ["Si", 0.8333, 0.0, 0.4425], ["Si", 0.6667, 0.1667, 0.4425], ["Si", 0.8333, 0.5, 0.4425], ["Si", 0.0, 0.8333, 0.4425], ["Si", 0.0, 0.3333, 0.4425], ["C", 1.0, 0.5, 0.4286], ["C", 0.1667, 0.8333, 0.4286], ["C", 0.0, 0.0, 0.4286], ["C", 0.1667, 0.3333, 0.4286], ["C", 0.3333, 0.6667, 0.4286], ["C", 0.3333, 0.1667, 0.4286], ["C", 0.5, 0.5, 0.4286], ["C", 0.6667, 0.8333, 0.4286], ["C", 0.5, 1.0, 0.4286], ["C", 0.6667, 0.3333, 0.4286], ["C", 0.8333, 0.6667, 0.4286], ["C", 0.8333, 0.1667, 0.4286], ["Si", 1.0, 0.5, 0.3864], ["Si", 0.1667, 0.8333, 0.3864], ["Si", 0.0, 0.0, 0.3864], ["Si", 0.1667, 0.3333, 0.3864], ["Si", 0.3333, 0.6667, 0.3864], ["Si", 0.3333, 0.1667, 0.3864], ["Si", 0.5, 0.5, 0.3864], ["Si", 0.6667, 0.8333, 0.3864], ["Si", 0.5, 1.0, 0.3864], ["Si", 0.6667, 0.3333, 0.3864], ["Si", 0.8333, 0.6667, 0.3864], ["Si", 0.8333, 0.1667, 0.3864], ["C", 0.1667, 0.6667, 0.3724], ["C", 0.3333, 0.0, 0.3724], ["C", 0.1667, 0.1667, 0.3724], ["C", 0.3333, 0.5, 0.3724], ["C", 0.5, 0.8333, 0.3724], ["C", 0.5, 0.3333, 0.3724], ["C", 0.6667, 0.6667, 0.3724], ["C", 0.8333, 0.0, 0.3724], ["C", 0.6667, 0.1667, 0.3724], ["C", 0.8333, 0.5, 0.3724], ["C", 0.0, 0.8333, 0.3724], ["C", 0.0, 0.3333, 0.3724], ["H", 0.1667, 0.6667, 0.3485], ["H", 0.3333, 0.0, 0.3485], ["H", 0.1667, 0.1667, 0.3485], ["H", 0.3333, 0.5, 0.3485], ["H", 0.5, 0.8333, 0.3485], ["H", 0.5, 0.3333, 0.3485], ["H", 0.6667, 0.6667, 0.3485], ["H", 0.8333, 0.0, 0.3485], ["H", 0.6667, 0.1667, 0.3485], ["H", 0.8333, 0.5, 0.3485], ["H", 0.0, 0.8333, 0.3485], ["H", 0.0, 0.3333, 0.3485], ["Si", 0.0035, 0.5028, 0.9993], ["Si", 0.1699, 0.8328, 0.9999], ["Si", 0.0018, 0.9978, 0.0002], ["Si", 0.1691, 0.3338, 0.9994], ["Si", 0.337, 0.6652, 0.0007], ["Si", 0.3287, 0.1639, 0.9988], ["Si", 0.5039, 0.5018, 0.9995], ["Si", 0.6726, 0.8317, 0.9997], ["Si", 0.5012, 0.0023, 0.999], ["Si", 0.6655, 0.332, 0.0002], ["Si", 0.8347, 0.6634, 0.001], ["Si", 0.836, 0.1684, 0.9993], ["C", 0.1711, 0.6676, 0.0139], ["C", 0.3353, 0.0001, 0.0136], ["C", 0.1653, 0.1658, 0.014], ["C", 0.3363, 0.4997, 0.014], ["C", 0.5044, 0.835, 0.0123], ["C", 0.4987, 0.332, 0.0128], ["C", 0.6694, 0.6666, 0.0148], ["C", 0.8357, 0.0002, 0.0131], ["C", 0.6674, 0.1664, 0.0135], ["C", 0.8337, 0.4968, 0.0139], ["C", 0.0026, 0.8317, 0.0142], ["C", 0.0021, 0.3347, 0.0133], ["Si", 0.1675, 0.6668, 0.056], ["Si", 0.3337, 0.0001, 0.0558], ["Si", 0.1661, 0.1663, 0.0559], ["Si", 0.3337, 0.4997, 0.056], ["Si", 0.5009, 0.8338, 0.0556], ["Si", 0.4993, 0.333, 0.0555], ["Si", 0.6669, 0.6666, 0.0563], ["Si", 0.8339, 1.0, 0.0557], ["Si", 0.6665, 0.1666, 0.0558], ["Si", 0.8332, 0.499, 0.056], ["Si", 0.0007, 0.8331, 0.0561], ["Si", 0.0003, 0.3335, 0.0555], ["C", 0.1667, 0.5, 0.07], ["C", 0.3333, 0.8333, 0.07], ["C", 0.1667, 1.0, 0.07], ["C", 0.3333, 0.3333, 0.07], ["C", 0.5, 0.6667, 0.07], ["C", 0.5, 0.1667, 0.07], ["C", 0.6667, 0.5, 0.07], ["C", 0.8333, 0.8333, 0.07], ["C", 0.6667, 1.0, 0.07], ["C", 0.8333, 0.3333, 0.07], ["C", 0.0, 0.6667, 0.07], ["C", 0.0, 0.1667, 0.07], ["Si", 0.1667, 0.5, 0.1123], ["Si", 0.3333, 0.8333, 0.1123], ["Si", 0.1667, 1.0, 0.1123], ["Si", 0.3333, 0.3333, 0.1123], ["Si", 0.5, 0.6667, 0.1123], ["Si", 0.5, 0.1667, 0.1123], ["Si", 0.6667, 0.5, 0.1123], ["Si", 0.8333, 0.8333, 0.1123], ["Si", 0.6667, 1.0, 0.1123], ["Si", 0.8333, 0.3333, 0.1123], ["Si", 0.0, 0.6667, 0.1123], ["Si", 0.0, 0.1667, 0.1123], ["C", 0.1667, 0.6667, 0.1263], ["C", 0.3333, 0.0, 0.1263], ["C", 0.1667, 0.1667, 0.1263], ["C", 0.3333, 0.5, 0.1263], ["C", 0.5, 0.8333, 0.1263], ["C", 0.5, 0.3333, 0.1263], ["C", 0.6667, 0.6667, 0.1263], ["C", 0.8333, 0.0, 0.1263], ["C", 0.6667, 0.1667, 0.1263], ["C", 0.8333, 0.5, 0.1263], ["C", 0.0, 0.8333, 0.1263], ["C", 0.0, 0.3333, 0.1263], ["Si", 0.1667, 0.6667, 0.1684], ["Si", 0.3333, 0.0, 0.1684], ["Si", 0.1667, 0.1667, 0.1684], ["Si", 0.3333, 0.5, 0.1684], ["Si", 0.5, 0.8333, 0.1684], ["Si", 0.5, 0.3333, 0.1684], ["Si", 0.6667, 0.6667, 0.1684], ["Si", 0.8333, 0.0, 0.1684], ["Si", 0.6667, 0.1667, 0.1684], ["Si", 0.8333, 0.5, 0.1684], ["Si", 0.0, 0.8333, 0.1684], ["Si", 0.0, 0.3333, 0.1684], ["C", 1.0, 0.5, 0.1823], ["C", 0.1667, 0.8333, 0.1823], ["C", 0.0, 0.0, 0.1823], ["C", 0.1667, 0.3333, 0.1823], ["C", 0.3333, 0.6667, 0.1823], ["C", 0.3333, 0.1667, 0.1823], ["C", 0.5, 0.5, 0.1823], ["C", 0.6667, 0.8333, 0.1823], ["C", 0.5, 1.0, 0.1823], ["C", 0.6667, 0.3333, 0.1823], ["C", 0.8333, 0.6667, 0.1823], ["C", 0.8333, 0.1667, 0.1823], ["Si", 1.0, 0.5, 0.2245], ["Si", 0.1667, 0.8333, 0.2245], ["Si", 0.0, 0.0, 0.2245], ["Si", 0.1667, 0.3333, 0.2245], ["Si", 0.3333, 0.6667, 0.2245], ["Si", 0.3333, 0.1667, 0.2245], ["Si", 0.5, 0.5, 0.2245], ["Si", 0.6667, 0.8333, 0.2245], ["Si", 0.5, 1.0, 0.2245], ["Si", 0.6667, 0.3333, 0.2245], ["Si", 0.8333, 0.6667, 0.2245], ["Si", 0.8333, 0.1667, 0.2245], ["C", 0.1667, 0.6667, 0.2386], ["C", 0.3333, 0.0, 0.2386], ["C", 0.1667, 0.1667, 0.2386], ["C", 0.3333, 0.5, 0.2386], ["C", 0.5, 0.8333, 0.2386], ["C", 0.5, 0.3333, 0.2386], ["C", 0.6667, 0.6667, 0.2386], ["C", 0.8333, 0.0, 0.2386], ["C", 0.6667, 0.1667, 0.2386], ["C", 0.8333, 0.5, 0.2386], ["C", 0.0, 0.8333, 0.2386], ["C", 0.0, 0.3333, 0.2386], ["H", 0.1667, 0.6667, 0.2625], ["H", 0.3333, 0.0, 0.2625], ["H", 0.1667, 0.1667, 0.2625], ["H", 0.3333, 0.5, 0.2625], ["H", 0.5, 0.8333, 0.2625], ["H", 0.5, 0.3333, 0.2625], ["H", 0.6667, 0.6667, 0.2625], ["H", 0.8333, 0.0, 0.2625], ["H", 0.6667, 0.1667, 0.2625], ["H", 0.8333, 0.5, 0.2625], ["H", 0.0, 0.8333, 0.2625], ["H", 0.0, 0.3333, 0.2625], ["O", 0.1541, 0.8268, 0.6485], ["Ga", 0.5591, 0.4027, 0.6754], ["O", 0.8448, 0.0317, 0.9094], ["O", 0.4947, 0.5227, 0.8473], ["O", 0.8308, 0.1674, 0.9632], ["Si", 0.6487, 0.6455, 0.8271], ["Ga", 0.6508, 0.213, 0.7174], ["O", 0.6793, 0.8177, 0.962], ["O", 0.992, 0.8585, 0.9131], ["O", 0.9972, 0.9765, 0.963], ["Ga", 0.3607, 0.2079, 0.8938], ["Ga", 0.9163, 0.7207, 0.882], ["Si", 0.6832, 0.9427, 0.8949], ["O", 0.5318, 0.3701, 0.9023], ["O", 0.3342, 0.1644, 0.8548], ["Ga", 0.3531, 0.9071, 0.7327], ["Ga", 0.9776, 0.7976, 0.668], ["O", 0.4979, 0.999, 0.6464], ["Ga", 0.1622, 0.9842, 0.9422], ["O", 0.5183, 0.7137, 0.695], ["Ga", 0.6973, 0.1762, 0.9408], ["O", 0.9198, 0.9542, 0.7588], ["O", 0.9902, 0.4364, 0.8029], ["O", 0.3205, 0.6608, 0.6497], ["O", 0.3101, 0.5527, 0.7835], ["O", 0.005, 0.4974, 0.6471], ["O", 0.1833, 0.3252, 0.6485], ["O", 0.1665, 0.0472, 0.8021], ["O", 0.8771, 0.2215, 0.7489], ["O", 0.4952, 0.2145, 0.6984], ["Ga", 0.1138, 0.6697, 0.8438], ["O", 0.0142, 0.5259, 0.9635], ["O", 0.3192, 0.1514, 0.6484], ["O", 0.1988, 0.5557, 0.843], ["O", 0.1746, 0.3371, 0.9637], ["O", 0.5981, 0.0255, 0.9088], ["O", 0.1879, 0.2225, 0.9046], ["Ga", 0.6879, 0.4436, 0.9308], ["O", 0.6655, 0.2413, 0.792], ["Ga", 0.5045, 0.6657, 0.9421], ["Ga", 0.8672, 0.3619, 0.7715], ["O", 0.2106, 0.3301, 0.8198], ["O", 0.1418, 0.7291, 0.8016], ["O", 0.1951, 0.5094, 0.6983], ["Ga", 0.4053, 0.9396, 0.9252], ["O", 0.5118, 0.0184, 0.9614], ["Ga", 0.3618, 0.5326, 0.6766], ["O", 0.9151, 0.7111, 0.7497], ["O", 0.3496, 0.7664, 0.7555], ["O", 0.8867, 0.844, 0.7], ["Ga", 0.0287, 0.9172, 0.7308], ["Ga", 0.347, 0.5381, 0.8258], ["O", 0.414, 0.9945, 0.7995], ["Ga", 0.0705, 0.3575, 0.7264], ["Ga", 0.8471, 0.067, 0.7713], ["Ga", 0.799, 0.7527, 0.7728], ["O", 0.6587, 0.3205, 0.9627], ["O", 0.4027, 0.5299, 0.9115], ["Ga", 0.683, 0.7131, 0.7082], ["O", 0.9991, 0.0275, 0.8566], ["Ga", 0.4891, 0.7264, 0.7724], ["O", 0.3048, 0.1471, 0.9632], ["O", 0.4928, 0.5033, 0.6487], ["Ga", 0.0368, 0.3294, 0.8287], ["Ga", 0.868, 0.5643, 0.7211], ["O", 0.7446, 0.6734, 0.8583], ["Ga", 0.1618, 0.0202, 0.8451], ["Ga", 0.6, 0.3735, 0.7786], ["Ga", 0.3142, 0.2563, 0.7267], ["Ga", 0.1373, 0.6192, 0.6735], ["Ga", 0.2286, 0.2372, 0.7875], ["O", 0.0339, 0.5002, 0.7463], ["O", 0.9691, 0.2783, 0.8675], ["O", 0.3444, 0.6655, 0.963], ["Si", 0.5631, 0.0685, 0.7821], ["O", 0.284, 0.7623, 0.912], ["O", 0.1774, 0.8341, 0.9628], ["O", 0.6955, 0.5452, 0.7022], ["O", 0.6837, 0.0584, 0.6956], ["Si", 0.8379, 0.1937, 0.6819], ["O", 0.5263, 0.0796, 0.7461], ["Ga", 0.5667, 0.56, 0.8883], ["O", 0.0869, 0.8253, 0.8533], ["O", 0.0242, 0.679, 0.6958], ["O", 0.1728, 0.0881, 0.7052], ["O", 0.2042, 0.9326, 0.7476], ["O", 0.8396, 0.175, 0.6469], ["O", 0.9889, 0.2061, 0.6952], ["O", 0.3934, 0.3952, 0.6982], ["O", 0.636, 0.7175, 0.7499], ["O", 0.7362, 0.398, 0.7469], ["O", 0.8267, 0.6697, 0.6464], ["O", 0.408, 0.2843, 0.7658], ["Ga", 0.9496, 0.4111, 0.8931], ["O", 0.1713, 0.276, 0.7491], ["Ga", 0.1696, 0.6031, 0.7768], ["O", 0.3098, 0.036, 0.9127], ["Ga", 0.8432, 0.8062, 0.9419], ["O", 0.5152, 0.5165, 0.9632], ["O", 0.6606, 0.8526, 0.6474], ["O", 0.6072, 0.7744, 0.9057], ["O", 0.9123, 0.1355, 0.8094], ["O", 0.8314, 0.6562, 0.9648], ["Ga", 0.8343, 0.9734, 0.8343], ["Ga", 0.2241, 0.9194, 0.789], ["Ga", 0.2288, 0.3887, 0.9262], ["O", 0.5352, 0.7012, 0.8121], ["O", 0.8264, 0.3279, 0.6975], ["O", 0.1132, 0.4666, 0.9148], ["O", 0.7448, 0.6203, 0.912], ["O", 0.6434, 0.3355, 0.6482], ["O", 0.3715, 0.8978, 0.6932], ["Ga", 0.116, 0.1579, 0.6714], ["O", 0.645, 0.9727, 0.7805], ["O", 0.7971, 0.8087, 0.8116], ["Ga", 0.3922, 0.0573, 0.6705], ["O", 0.6703, 0.5473, 0.7986], ["Ga", 0.1723, 0.6357, 0.9404], ["Ga", 0.0063, 0.1415, 0.8883], ["Ga", 0.5458, 0.8831, 0.6738], ["O", 0.9619, 0.5692, 0.872], ["O", 0.6907, 0.9496, 0.8587], ["O", 0.7788, 0.3378, 0.9137], ["O", 0.0096, 0.9923, 0.6482]]}, "definitions": "The barrier for holes is the channel's valence edge less the insulator's, and that for electrons is the insulator's conduction edge less the channel's. By our own rule, the glass's valence edge passes over one filled level for every 20 anions, which in oxides usually puts it 0.2 to 0.7 eV under the highest, and with nitrogen can put it further. Its conduction edge passes over up to as many empty levels that are spread over fewer than ten atoms.", "run_times": ["r²SCAN and HSE06 on the channel's crystal (8 atoms): 8 s on 16 vCPUs (Intel Xeon).", "melt, quench and vibrations of the glass with PET-MAD, 6 runs (125 atoms): 2,671 to 3,158 s each on 4 vCPUs (AMD EPYC).", "r²SCAN relaxation of the glass in the DFT code, 6 runs (125 atoms): 157 to 601 s each on 16 vCPUs (AMD EPYC, Intel Xeon).", "levels of the glass in the DFT code, once with HSE06 and twice with dielectric-dependent PBE0, 6 runs (125 atoms): 372 to 672 s each on 16 vCPUs (AMD EPYC).", "melt and quench of the insulator on the channel with PET-MAD, 10 runs (292 atoms): 791 to 5,777 s each on 16 vCPUs (AMD EPYC, Intel Xeon).", "r²SCAN relaxation of the stack in the DFT code, 10 runs (388 atoms): 163 to 509 s each on 16 vCPUs (AMD EPYC, Intel Xeon)."]}